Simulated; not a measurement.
{"formula": "La6AsP5", "space_group": "C2/m", "property": "orbital make-up of the electronic states", "method": {"name": "r²SCAN+rVV10, with Löwdin's projections of the states", "program": "our DFT code", "known_error": "In our tests on 61 crystals, our DFT code and VASP agreed within 0.05 eV on a centre and 1 point on a share nine times in ten, but another choice of orbitals often changes a share by 10 to 60% of itself, and typically moves a centre by 0.1 eV, or by 0.3 for an early metal's d and 0.7 for a metal's p."}, "notes": ["Our DFT code projects the states on free atoms' orbitals, made orthogonal by Löwdin's method, and our own script averages over energy, so counts and shares are approximate.", "A shell's centre is the mean energy of the middle 80% of its filled states, over all its element's atoms, and its marks are the means around their 10% and 90% points. Its count includes its share of the bonds, so a formally empty shell has one too.", "Energies are from the Fermi level, and states are counted down to −12 eV, or −17 for La 5d, As 4s, As 4p and P 3p. A shell may have gaps between its marks, so its centre is a mean and needn't be a level. Weight in a distant band can pull a mark far out, and the centre too.", "Densities of states are of both spins, and are converged to about 5%, except beside narrow peaks and in dips. Those at the Fermi level are averaged over about 0.1 eV, so beside a steep edge they take in its tail.", "The rest of the states lies in shells that aren't named, such as most elements' outer s, or in no orbital, as between the atoms. Most metals' empty p shells aren't projected on, so their neighbours' counts and shares take in part of that weight.", "The d shell of La is wide enough to take in part of the neighbours' states, so its weight in the filled states and at the Fermi level can be too high.", "The f shell of La is empty in the free atom, so its count is mixed in from other states, and its weight in the filled states and at the Fermi level depends much on the projection."], "caution": "The crystal's structure or ground state is in some doubt; see the notes after the results.", "values": {"filled_shells": {"La 5d": {"electrons_per_atom": 1.9, "centre_eV": null, "lower_mark_eV": null, "upper_mark_eV": -0.9}, "La 4f": {"electrons_per_atom": 0.2, "centre_eV": -1.14, "lower_mark_eV": -4.3, "upper_mark_eV": -0.4}, "As 4s": {"electrons_per_atom": 1.6, "centre_eV": -9.45, "lower_mark_eV": -10.5, "upper_mark_eV": -8.9}, "As 4p": {"electrons_per_atom": 3.9, "centre_eV": -1.45, "lower_mark_eV": -3.5, "upper_mark_eV": -0.6}, "P 3p": {"electrons_per_atom": 4.0, "centre_eV": -1.53, "lower_mark_eV": -3.2, "upper_mark_eV": -0.7}}, "states_at_the_fermi_level_per_eV_per_atom": 0.015, "mean_states_per_eV_per_atom_in_ranges_from_the_fermi_level": {"−1.5 to 0 eV": 1.07, "−0.3 to 0 eV": 0.061, "0 to 0.3 eV": 0.029, "0 to 1.5 eV": 0.19}, "shares_at_the_fermi_level_percent": {"P 3p": 44, "La 5d": 30, "La 4f": 12, "As 4p": 11, "the rest": 2}, "states_at_the_fermi_level_per_eV_per_atom_of_its_element": {"La 5d": 0.009, "La 4f": 0.004, "As 4s": 0.0, "As 4p": 0.021, "P 3p": 0.016}}, "structure": {"cell": {"a": 7.436, "b": 12.878, "c": 7.436, "beta": 109.47}, "sites": [["La", "4i", 0.2527, 0, 0.748], ["La", "8j", 0.2478, 0.3317, 0.7484], ["As", "2a", 0, 0, 0], ["P", "2d", 0, 0.5, 0.5], ["P", "4g", 0, 0.3333, 0], ["P", "4h", 0, 0.1662, 0.5]], "relaxed_in": "r²SCAN+rVV10", "starting_structure": "a calculated one from the Alexandria database"}, "ground_state": {"method": "r²SCAN+rVV10", "program": "our DFT code", "energy_above_hull_meV_per_atom": 2, "magnetic_order": "none"}, "notes_on_the_results": {"notes": ["Part of La 5d lies far down, among the s bands, which pull its lower mark down to −8.6 eV, and can pull its centre too, which comes out at −2.28 eV, so neither is given as a value.", "Within 1.5 eV of the Fermi level the density of states, per eV and atom and averaged over about 0.1 eV, is highest (2.51) at −1.25 eV. It stays above half of that from −1.83 to −0.98 eV, which reaches beyond those 1.5 eV. Within 1.5 eV of the Fermi level it is lowest (0.010) at +0.05 eV.", "The remaining notes are on the crystal's structure and ground state.", "The ground state's bands, in r²SCAN+rVV10, touch or overlap only slightly, and that functional can close a real gap."]}, "run_times": {"this_property": ["Our DFT code, r²SCAN+rVV10 single point with density of states (12 atoms, 180 k-points, 1,210-point k-mesh for the density of states): 66 s on 16 vCPUs (AMD EPYC)."]}}